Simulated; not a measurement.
{"formula": "BaSrMgSb2", "space_group": "Cmc2_1", "property": "Seebeck coefficient against doping and temperature", "of": {"carriers": "electrons"}, "method": {"name": "Boltzmann equation at a constant relaxation time, on r²SCAN's bands with spin–orbit coupling and without rVV10", "program": "The DFT code and BoltzTraP2 26.3.1", "known_error": "In our tests on 18 doped crystals with gaps under 1 eV in r²SCAN, it missed 76 measured coefficients by 24 μV/K in the median, and nine in ten by under 100. Our checks add no k-points between the lines that a note describes, so a value can occasionally be off by several times what they show, above all where many bands cross near an edge, as in a supercell."}, "notes": ["Each mass is that of one parabolic band with as many electrons and the same conductivity or Seebeck coefficient. Those are of the electrons alone, and count the undoped crystal's own among them.", "The values without an axis are for grains of all orientations side by side.", "While one sign of carrier conducts, the coefficient depends on how the relaxation time changes with energy, and not on its length. The second set of values has scattering in proportion to the density of states, which in doped crystals missed measurements by more, nearly always falling short, and sometimes had the wrong sign.", "Doping only moves the Fermi level in the static crystal's bands, which is crude at 10²¹ per cm³. Phonon drag and polarons are left out, and whether the crystal can be so doped or so heated isn't calculated.", "The remaining notes are on the crystal's structure and ground state.", "Without spin–orbit coupling, a narrow gap in r²SCAN+rVV10 of a compound of Sb, Te, Hg or Tl can be too wide as well as too narrow.", "With spin–orbit coupling a gap in r²SCAN+rVV10 is usually too narrow, so it needn't be nearer the real one than the gap without."], "caution": "Some of these results are doubtful; see the notes after them.", "values": {"net_doping_per_cm3": [1e+18, 1e+19, 1e+20, 1e+21], "seebeck_coefficient_microvolt_per_K": {"300 K": [-379, -191, -58, null], "600 K": [-470, -276, -110, null], "900 K": [-413, -330, -155, null]}, "seebeck_coefficient_with_scattering_by_density_of_states_microvolt_per_K": {"300 K": [-332, -148, -31, null], "600 K": [-418, -225, -64, null], "900 K": [-398, -271, -94, null]}, "seebeck_coefficient_by_axis_microvolt_per_K": {"a": {"300 K": [-379, -191, -58, null], "600 K": [-471, -276, -110, null], "900 K": [-467, -332, -155, null]}, "b": {"300 K": [-380, -192, -59, null], "600 K": [-471, -277, -109, null], "900 K": [-382, -326, -146, null]}, "c": {"300 K": [-378, -190, -57, null], "600 K": [-467, -274, -108, null], "900 K": [-244, -329, -161, null]}}, "conductivity_over_relaxation_time_1e18_per_ohm_m_s": {"300 K": [0.088, 0.87, 7.8, null], "600 K": [0.083, 0.82, 7.5, null], "900 K": [0.098, 0.76, 6.9, null]}, "conductivity_over_relaxation_time_by_axis_1e18_per_ohm_m_s": {"a": {"300 K": [0.19, 1.8, 16, null], "600 K": [0.17, 1.7, 16, null], "900 K": [0.2, 1.6, 15, null]}, "b": {"300 K": [0.036, 0.36, 3.3, null], "600 K": [0.035, 0.34, 3.1, null], "900 K": [0.042, 0.31, 2.9, null]}, "c": {"300 K": [0.042, 0.42, 3.7, null], "600 K": [0.039, 0.39, 3.5, null], "900 K": [0.054, 0.36, 3.3, null]}}, "undoped_seebeck_coefficient_microvolt_per_K": {"600 K": -159, "900 K": -139}, "undoped_seebeck_coefficient_with_scattering_by_density_of_states_microvolt_per_K": {"600 K": -276, "900 K": -253}, "undoped_seebeck_coefficient_by_axis_microvolt_per_K": {"a": {"600 K": -462, "900 K": -338}, "b": {"600 K": -70, "900 K": -56}, "c": {"600 K": 322, "900 K": 204}}, "undoped_conductivity_over_relaxation_time_1e18_per_ohm_m_s": {"600 K": 0.0028, "900 K": 0.055}, "undoped_conductivity_over_relaxation_time_by_axis_1e18_per_ohm_m_s": {"a": {"600 K": 0.0045, "900 K": 0.093}, "b": {"600 K": 0.0013, "900 K": 0.026}, "c": {"600 K": 0.0026, "900 K": 0.047}}, "undoped_carriers_of_each_sign_per_cm3": {"600 K": 2.1e+16, "900 K": 4.6e+17}, "fermi_level_above_the_conduction_band_bottom_eV": {"300 K": [-0.05, 0.02, 0.18, null], "600 K": [-0.15, -0.03, 0.16, null], "900 K": [-0.27, -0.1, 0.13, null]}, "conductivity_mass_in_electron_masses": {"300 K": [0.32, 0.32, 0.36, null], "600 K": [0.34, 0.34, 0.38, null], "900 K": [0.37, 0.37, 0.41, null]}, "seebeck_mass_in_electron_masses": {"300 K": [0.41, 0.41, 0.43, null], "600 K": [0.42, 0.42, 0.43, null], "900 K": [0.44, 0.44, 0.46, null]}, "highest_power_factor_over_relaxation_time_1e10_W_per_m_K2_s": {"300 K": 3.4, "600 K": 9.3, "900 K": 18}, "doping_at_that_power_factor_per_cm3": {"300 K": 2e+19, "600 K": 6e+19, "900 K": 9e+20}, "seebeck_coefficient_at_that_power_factor_microvolt_per_K": {"300 K": -132, "600 K": -138, "900 K": -70}, "with_a_coefficient_of_at_least_100_microvolt_per_K": {"highest_power_factor_over_relaxation_time_1e10_W_per_m_K2_s": {"900 K": 17}, "doping_at_that_power_factor_per_cm3": {"900 K": 2e+20}, "seebeck_coefficient_at_that_power_factor_microvolt_per_K": {"900 K": -129}}, "gap_of_these_bands_eV": 0.73}, "structure": {"cell": {"a": 4.859, "b": 18.619, "c": 7.819}, "sites": [["Ba", "4a", 0, 0.2013, 0], ["Sr", "4a", 0, 0.0248, 0.3027], ["Mg", "4a", 0, 0.4072, 0.1441], ["Sb", "4a", 0, 0.1652, 0.5544], ["Sb", "4a", 0, 0.4401, 0.5157]], "relaxed_in": "r²SCAN+rVV10", "starting_structure": "a calculated one, made by putting other elements into a structure from the Materials Project or the Crystallography Open Database and relaxing it with the learned potential PET-OMat"}, "ground_state": {"method": "r²SCAN+rVV10", "program": "dft", "energy_above_hull_meV_per_atom": 0, "magnetic_order": "none"}, "notes_on_the_results": {"notes": ["The undoped crystal's own electrons and holes change the coefficient by 10 μV/K or more up to 10¹⁸ per cm³ at 900 K, and the second set's often at heavier doping and lower temperature too. Those values hang on the gap, and on giving electrons and holes the same relaxation time. r²SCAN usually makes a gap too narrow. HSE06 gives these bands a gap of 0.86 eV.", "The bands have a gap of 0.73 eV, against a gap of 0.86 eV without spin–orbit coupling.", "Within 0.3 eV of their bottom, the conduction bands have minima at the zone-boundary point k = (0, 1, 0) (one valley). Here k is in the reciprocal axes of the conventional cell. Valleys with a barrier of under 15 meV between them count as one. Where two bands cross, the interpolation can make the crossing look like a valley.", "The sums count the calculated bands' states within 1.2 eV of the band edges, with BoltzTraP2's limit on the Fermi function's argument (fd._FD_XMAX) set to 60. For the second set, our script finds the mean squared velocity at each energy in bins of 0.005 meV, on up to eight randomly shifted k-meshes.", "BoltzTraP2 interpolated the bands from 305 k-points that symmetry leaves distinct, and misses further points near the edges by about 1 meV. The crystal's lattice planes lie up to 9.3 Å apart, so each k-point near a band edge was put on a line of 16 across the zone, at right angles to those planes. As a check, the sums were repeated with lines of half as many, and with a Fourier series that is smoother from one line to the next, each time with other random shifts. That changes the given tables of Seebeck coefficients and conductivities by 2% or less, with a coefficient's size taken as at least 86 μV/K and at most 500.", "The undoped values hang on the gap, and the coefficient above all on the assumption that electrons and holes have the same relaxation time. At 600 K they hold only for a perfect crystal, since a real one's defects can outnumber so few carriers. At 300 K so few carriers cross the gap that they aren't given.", "A null Seebeck coefficient at one doping is where the Fermi level would lie over 0.5 eV beyond the gap, which wasn't calculated.", "The highest power factor is sought among the dopings of 10¹⁷ to 10²¹ per cm³ that give the coefficient the carriers' own sign, and leave the Fermi level within 0.5 eV of the gap. At 900 K it is still rising at one of those limits. At 900 K its coefficient is under 100 μV/K in size, so the carriers' own conduction of heat would leave a poor thermoelectric."]}, "run_times": {"this_property": ["r²SCAN single point, 2 runs (10 atoms): 13 s (36 k-points) and 25 s (144 k-points) on 4 vCPUs (AMD EPYC).", "r²SCAN single point with band energies (10 atoms, 80 k-points, bands at 102 k-points): 17 s on 16 vCPUs (AMD EPYC).", "r²SCAN single point with band energies, 2 runs (10 atoms, 80 k-points): 25 s (bands at 7 k-points) and 30 s (bands at 23 k-points) on 4 vCPUs (AMD EPYC).", "r²SCAN+SOC single point with band energies, 3 runs (10 atoms, 48 k-points): from 29 s (bands at 34 k-points) to 61 s (bands at 84 k-points) on 16 vCPUs (AMD EPYC), summing to 2.4 min.", "r²SCAN+SOC single point with band energies (10 atoms, 48 k-points, bands at 162 k-points): 2.0 min on 16 vCPUs (Intel Xeon).", "BoltzTraP2, band interpolation and Boltzmann transport, 3 runs (10 atoms, 14 bands): from 10 s (305 irreducible k-points) to 13 s (222 irreducible k-points) on 4 vCPUs (AMD EPYC), summing to 36 s.", "BoltzTraP2, band interpolation and search for valleys (10 atoms, 14 bands, 149 irreducible k-points): 2 s on 4 vCPUs (Intel Xeon).", "Together these used 83 vCPU-minutes."]}}